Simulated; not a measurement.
{"formula": "MgZr2Se4", "space_group": "P2/m", "property": "electric field gradients and quadrupole couplings", "method": {"name": "r²SCAN", "program": "dft", "known_error": "In our tests on 74 crystals, 83 quadrupole couplings of various elements lay typically 10% from the measured ones, and within 25% four times in five, though small ones can be far off."}, "notes": ["The gradients are for atoms at rest. Vzz is the tensor's principal value of largest size. A coupling is the size of eQVzz/h, for the isotope's tabulated quadrupole moment Q (Stone, IAEA, INDC(NDS)-0833, 2021). A site's number counts its element's sites in the structure's order."], "structure": {"cell": {"a": 6.455, "b": 3.773, "c": 6.585, "beta": 90.92}, "sites": [["Mg", "1a", 0, 0, 0], ["Zr", "1c", 0, 0, 0.5], ["Zr", "1h", 0.5, 0.5, 0.5], ["Se", "2m", 0.3336, 0, 0.2519], ["Se", "2n", 0.172, 0.5, 0.7581]], "relaxed_in": "r²SCAN", "starting_structure": "a calculated one from the Alexandria database"}, "values": {"sites": {"Mg": {"Vzz_1e21_V_per_m2": -0.87, "asymmetry": 0.28, "Vzz_axis": "at 45° to its shortest bond (to Se)", "isotope": "25Mg", "quadrupole_coupling_size_MHz": 4.16, "highest_NQR_line_MHz": 1.23}, "Zr1": {"Vzz_1e21_V_per_m2": -5.91, "asymmetry": 0.13, "isotope": "91Zr", "quadrupole_coupling_size_MHz": 25.1, "highest_NQR_line_MHz": 7.51}, "Zr2": {"Vzz_1e21_V_per_m2": -3.75, "asymmetry": 0.66, "isotope": "91Zr", "quadrupole_coupling_size_MHz": 16.0, "highest_NQR_line_MHz": 4.47}, "Se1": {"Vzz_1e21_V_per_m2": 4.4, "asymmetry": 0.57}, "Se2": {"Vzz_1e21_V_per_m2": -5.17, "asymmetry": 0.28}}}, "ground_state": {"method": "r²SCAN", "program": "dft", "energy_above_hull_meV_per_atom": 54, "magnetic_order": "none"}, "notes_on_the_results": {"notes": ["At Zr1, Zr2, Se1 and Se2, a coarser mesh of k-points may change the gradient by up to a quarter, or by 0.04 × 10²¹ V/m² where it is small."]}, "run_times": {"this_property": ["r²SCAN single point with electric field gradients, 2 runs (7 atoms): 17 s (1,176 k-points) and 36 s (2,430 k-points) on 16 vCPUs (AMD EPYC)."]}}